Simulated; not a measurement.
{"formula": "C12H8F2OS", "space_group": "P-1", "property": "relaxed structure and formation energy", "method": {"name": "r²SCAN+rVV10", "program": "dft", "known_error": "On molecular and organic crystals with hydrogen in our tests, none with a Hubbard U, it put 14 formation energies 0.1 eV per atom below their measured enthalpies, and made volumes 5% too small, on average. Its competing phases and elements may have used any of our builds. Put on one zero, their energies agreed within 0.13 meV per atom in nine of ten, but about one magnetic run in fifty ended in another state."}, "notes": ["The hull is built from a list of measured and predicted phases of these elements, in the same method. Most of those were relaxed by a learned potential and then loosely by DFT, which in a few left the potential's cell as it was.", "The formation energy leaves out zero-point energy, which matters with so much hydrogen.", "The cohesive energy is relative to free atoms, and not to free molecules.", "An organic compound can lie far above the hull and still keep, since its bonds change only over high barriers.", "The groups are judged by their atoms' distances, and leave out bonds to metals.", "A label such as C1 counts that element's sites, in the structure's order.", "The formation energy is relative to graphite, H₂ molecules, O₂ molecules, orthorhombic S₈ and F₂ molecules.", "Our list of phases has no other structure of this formula, so none was compared.", "In a crystal of molecules, the gap in r²SCAN+rVV10 was typically 35 to 45% narrower than by G₀W₀ in our tests."], "structure": {"cell": {"a": 6.769, "b": 8.596, "c": 8.732, "alpha": 110.18, "beta": 95.48, "gamma": 88.51}, "sites": [["C", "2i", 0.1501, 0.2114, 0.1247], ["C", "2i", 0.1689, 0.1983, 0.2798], ["C", "2i", 0.1733, 0.364, 0.1053], ["C", "2i", 0.2119, 0.3361, 0.4199], ["C", "2i", 0.2136, 0.4979, 0.2463], ["C", "2i", 0.235, 0.4902, 0.4046], ["C", "2i", 0.2762, 0.6503, 0.5358], ["C", "2i", 0.2808, 0.7855, 0.4814], ["C", "2i", 0.3079, 0.6823, 0.7037], ["C", "2i", 0.3105, 0.9473, 0.5828], ["C", "2i", 0.3418, 0.8445, 0.8093], ["C", "2i", 0.3424, 0.9758, 0.7504], ["H", "2i", 0.1144, 0.1031, 0.0172], ["H", "2i", 0.1467, 0.0783, 0.2905], ["H", "2i", 0.1584, 0.3755, -0.015], ["H", "2i", 0.2246, 0.3248, 0.5402], ["H", "2i", 0.3062, 0.5816, 0.7517], ["H", "2i", 0.3105, 0.0488, 0.5362], ["H", "2i", 0.3656, 0.8683, 0.9398], ["H", "2i", 0.3687, 0.1016, 0.8334], ["O", "2i", 0.2346, 0.7868, 0.1436], ["S", "2i", 0.2422, 0.7074, 0.2648], ["F", "2i", -0.0107, 0.7308, 0.2851], ["F", "2i", 0.4953, 0.6742, 0.2615]], "relaxed_in": "r²SCAN+rVV10", "before_relaxation": {"source": "a measured one from the Crystallography Open Database", "space_group": "P-1", "cell": {"a": 6.924, "b": 8.665, "c": 8.772, "alpha": 108.78, "beta": 94.63, "gamma": 90.55}, "sites": [["C", "2i", 0.1501, 0.2159, 0.1212], ["C", "2i", 0.1681, 0.1926, 0.2683], ["C", "2i", 0.172, 0.3726, 0.1078], ["C", "2i", 0.2104, 0.323, 0.4103], ["C", "2i", 0.2132, 0.4971, 0.2483], ["C", "2i", 0.234, 0.4782, 0.3997], ["C", "2i", 0.2743, 0.6338, 0.5359], ["C", "2i", 0.2835, 0.7721, 0.4855], ["C", "2i", 0.305, 0.6583, 0.7], ["C", "2i", 0.3161, 0.9294, 0.5873], ["C", "2i", 0.3394, 0.8201, 0.8071], ["C", "2i", 0.3434, 0.9518, 0.7529], ["H", "2i", 0.1224, 0.1247, 0.0263], ["H", "2i", 0.1515, 0.0857, 0.274], ["H", "2i", 0.1587, 0.3903, 0.0061], ["H", "2i", 0.2228, 0.3059, 0.5123], ["H", "2i", 0.303, 0.5687, 0.74], ["H", "2i", 0.3199, 0.0189, 0.5471], ["H", "2i", 0.3604, 0.8377, 0.9199], ["H", "2i", 0.3649, 0.0586, 0.8281], ["O", "2i", 0.238, 0.7892, 0.1609], ["S", "2i", 0.2445, 0.7064, 0.2746], ["F", "2i", 0.0036, 0.7269, 0.2869], ["F", "2i", 0.4805, 0.6843, 0.2632]]}}, "values": {"formation_energy_eV_per_atom": -0.19, "energy_above_hull_meV_per_atom": 290, "cohesive_energy_eV_per_atom": 5.14, "band_gap_eV": 3.1, "gap_is_direct": false, "least_direct_gap_eV": 3.18, "density_g_per_cm3": 1.67, "volume_Å3_per_atom": 9.89, "magnetic_order": "none", "covalent_groups_of_non_metals_per_formula_unit": {"C12H8F2OS": 1}, "dimensions_of_bonding": 0, "is_polar": false, "nearest_neighbours_Å": {"C–H": 1.08, "C–C": 1.37, "O–S": 1.44, "S–F": 1.73}, "neighbours": {"C1, C2, C3, C4, C9, C10, C11 and C12": "1 H at 1.08 Å and 2 C at 1.37 to 1.39 Å (C–C–C 116 to 121°)", "C5 and C8": "2 C at 1.37 to 1.40 Å (124 to 125° apart) and 1 S at 1.77 Å", "C6 and C7": "3 C at 1.39 to 1.47 Å", "H1, H2, H3, H4, H5, H6, H7 and H8": "1 C at 1.08 Å", "O": "1 S at 1.44 Å", "S": "1 O at 1.44 Å, 2 F at 1.73 and 1.74 Å and 2 C at 1.77 Å", "F1 and F2": "1 S at 1.73 to 1.74 Å"}, "lowest_mixture_of_other_formulas": [{"formula": "C", "share_of_atoms": 0.458}, {"formula": "(H3O)(HF)F", "space_group": "P2_1/c", "share_of_atoms": 0.292, "formation_energy_eV_per_atom": -1.46, "structure_is_from": "the Materials Project"}, {"formula": "CH4", "space_group": "I-43m", "share_of_atoms": 0.208, "formation_energy_eV_per_atom": -0.258, "structure_is_from": "the Materials Project"}, {"formula": "S", "share_of_atoms": 0.042}], "energy_above_that_mixture_meV_per_atom": 290}, "measured": ["Measured at 150 K: a = 6.924 Å, b = 8.665 Å, c = 8.772 Å, α = 108.78°, β = 94.63° and γ = 90.55° (Tsao et al., Chemical communications (Cambridge, England), 2016; COD 7125116). The relaxed volume is 4.3% smaller. In the measured cell, the relaxed fractional coordinates put every atom but H within 0.22 Å of its measured place, and every H within 0.37 Å. A measured place of H is often rough, above all where it was found with X-rays, which hardly see H and put it too near the atom that it is bonded to. One S atom's 2 nearest F in the measured crystal lie at a mean of 1.67 Å, and in the relaxed one the same atoms lie at a mean of 1.73 Å. One S atom's nearest O in the measured crystal lies at 1.40 Å, and in the relaxed one those two lie 1.44 Å apart. Either the calculation or the measurement may be at fault, since published coordinates are often much less sure than the cell.", "Measured: volume 10.34 Å³/atom (150 K, diffraction)."], "notes_on_the_results": {"notes": ["DFT reaches this structure both by itself and after a learned potential has taken the relaxation's first steps. No distortion of lower symmetry was looked for, except any that an order of spins or orbitals brings, so the crystal may be unstable against one.", "The strongest bonds, judged by their lengths, form separate C₁₂H₈OSF₂ groups, and the shortest contact between those is H–H at 2.31 Å. Between atoms other than H it is C–F at 3.25 Å.", "No moments survive from a start with parallel spins.", "The band gap is indirect, from the zone-boundary point k = (0, 0.5, 0) to the zone-boundary point k = (0.5, 0, −0.5). The least direct gap lies at a point near k = (−0.27, 0.19, 0.35). Here k is in the reciprocal axes of the conventional cell."]}, "run_times": {"relaxation_and_ground_state": ["The learned potential PET-MAD, first guess at the structure, which DFT may not use (48 atoms): 23 s on 4 vCPUs (Intel Xeon).", "r²SCAN+rVV10 single point, 2 runs (48 atoms, spin-polarised): 11 s (18 k-points) and 16 s (24 k-points) on 16 vCPUs (AMD EPYC).", "r²SCAN+rVV10 relaxation, 5 runs (48 atoms): from 14 s (24 k-points, 2 steps) to 23 s (96 k-points, 2 steps) on 16 vCPUs (AMD EPYC), summing to 95 s.", "r²SCAN+rVV10 single point with band energies, 3 runs (48 atoms, 24 k-points): from 9 s (bands at 15 k-points) to 20 s (bands at 107 k-points) on 16 vCPUs (AMD EPYC), summing to 44 s.", "Together these used 46 vCPU-minutes."]}}